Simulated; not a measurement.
{"formula": "Cs2ZnCl4", "space_group": "Pnma", "property": "surface energy and band edges", "of": {"face": "(1 0 0)", "termination": "Cs, with 2 Cl at 0.28 Å, Cl at 0.47 Å, Zn at 1.17 Å and Cs at 3.25 Å beneath it as cut"}, "method": {"name": "r²SCAN+rVV10 on a slab, with HSE06 for the band edges that are marked so", "program": "dft", "known_error": "In our tests on ten faces, ionisation energies were on average 0.4 eV off in HSE06 and 0.8 in r²SCAN, and up to 1.1 and 1.7 too low (MgO), and seven faces' affinities 0.3 and 0.4 eV off on average, and up to 0.9 and 1.2; the surface energy is untested."}, "notes": ["The band edges are the crystal's own, and leave out the face's states in the gap.", "The cut isn't flat, but goes round some atoms.", "The cut breaks 26.0 Cs–Cl (3.44 to 4.04 Å) bonds per nm², for the two new faces together.", "The slab is bare and stoichiometric. A learned potential (PET-OMat) chose its cut and starting positions, from which r²SCAN+rVV10 relaxed it, with its middle held. A reconstruction may have been missed.", "The remaining notes are on the crystal's structure and ground state.", "The gap of a halide in r²SCAN+rVV10 is typically 25 to 35% too narrow, by our tests."], "caution": "The crystal's structure or ground state is in some doubt; see the notes after the results.", "structure": {"cell": {"a": 9.736, "b": 7.266, "c": 12.682}, "sites": [["Cs", "4c", 0.0255, 0.25, 0.1695], ["Cs", "4c", 0.3592, 0.25, 0.8978], ["Zn", "4c", 0.2613, 0.25, 0.5793], ["Cl", "4c", 0.1891, 0.25, 0.41], ["Cl", "4c", 0.4914, 0.25, 0.6046], ["Cl", "8d", 0.1699, -0.0028, 0.6544]], "relaxed_in": "r²SCAN+rVV10", "starting_structure": "a calculated one from the Materials Project", "slab": {"atoms": 84, "thickness_A": 29.2, "surface_cell": {"a": 7.27, "b": 12.68, "gamma": 90.0}}}, "values": {"surface_energy_J_per_m2": 0.32, "ionisation_energy_eV": 7.07, "electron_affinity_eV": 1.74, "ionisation_energy_hse06_eV": 7.69, "electron_affinity_hse06_eV": 1.52, "gap_at_face_eV": 4.63, "filled_surface_states_above_valence_top_eV": 0.7, "tensile_surface_stress_averaged_over_directions_N_per_m": 0.1, "outer_atoms_move_out_from_slab_middle_A": {"Cs": 0.07}}, "ground_state": {"method": "r²SCAN+rVV10", "program": "dft", "energy_above_hull_meV_per_atom": 0, "magnetic_order": "none"}, "notes_on_the_results": {"notes": ["Another cut of this face gives 0.26 J/m².", "The remaining notes are on the crystal's structure and ground state.", "Learned potentials relaxed some other structures of this formula and put them higher, and DFT didn't calculate them, so one may still be lower."]}, "run_times": {"this_property": ["The learned potential PET-OMat, first guess at the structure, which DFT may not use (28 atoms): 10 s on 4 vCPUs (Intel Xeon).", "The learned potential PET-OMat, screening and relaxations of candidate slabs, 3 runs (at most 128 atoms): from 1.8 min (1 face) to 8.4 min (13 faces) on 16 vCPUs (Intel Xeon), summing to 12 min.", "r²SCAN+rVV10 relaxation in a fixed cell, 8 runs (cell with vacuum): from 16 s (28 atoms, 6 k-points, 4 steps) to 83 s (84 atoms, 6 k-points, 5 steps) on 16 vCPUs, summing to 6.7 min.", "r²SCAN+rVV10 single point, 12 runs: from 12 s (28 atoms, 24 k-points) to 64 s (84 atoms, 6 k-points, cell with vacuum) on 16 vCPUs, summing to 5.8 min.", "r²SCAN+rVV10 single point, 3 runs (28 atoms): from 21 s (18 k-points) to 38 s (4 k-points, cell with vacuum) on 4 vCPUs (AMD EPYC), summing to 81 s.", "r²SCAN+rVV10 single point with band energies, 4 runs (cell with vacuum): from 66 s (56 atoms, 9 k-points, bands at 14 k-points) to 2.6 min (84 atoms, 6 k-points, bands at 14 k-points) on 16 vCPUs (AMD EPYC), summing to 6.8 min.", "r²SCAN+rVV10 single point with band energies, 2 runs (28 atoms, bands at 1 k-point): 18 s (8 k-points) and 22 s (12 k-points) on 4 vCPUs (Intel Xeon).", "HSE06 single point (28 atoms, 8 k-points): 19 s on 32 vCPUs (Intel Xeon).", "HSE06 single point, 4 runs (cell with vacuum): from 41 s (28 atoms, 4 k-points) to 1.7 min (56 atoms, 2 k-points) on 16 vCPUs (AMD EPYC), summing to 4.8 min.", "Together these used 10 vCPU-hours.", "These runs were for 4 cuts of its faces together."]}}